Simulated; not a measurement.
{"film": "amorphous In–Ga–Zn oxide (In:Ga:Zn = 1:1:4)", "defect": "one added H", "method": "Plane-wave PAW DFT in VASP 6.6.1, with the potentials In_d, Ga_d_GW, Zn, O and H, at 450 eV, in a periodic amorphous cell of about 72 metal atoms, made self-consistent at the one k-point (¼, ¼, ¼). Each run begins with a rough one in PBEsol, which in a charged cell gives a BRMIX warning, as it starts from neutral atoms. Every run is a single point at a structure that r²SCAN relaxed in our DFT code, in a cell that a learned potential had quenched. A defect's structure is a minimum from a search about one site. It needn't be the lowest there, nor its charge the stable one. The cell has one defect for about 100 O, and a uniform background cancels any charge. Its O are matched to the perfect film's by the least movement, which also names any vacant site, and a distance from the defect is from the nearest of that site and its H. r²SCAN and LAK are meta-GGAs, and HSE06 is a screened hybrid. A quadrupole coupling, as NMR sees it, is C_Q = eQV_zz/h, where V_zz is the largest principal value in size of the electric field gradient at the nucleus, with the atoms at rest and no spin. η is that tensor's asymmetry, from 0 to 1, and near 1 the sign of C_Q means little. Q is 2.85783 for ²H, −25.58 for ¹⁷O, 772 for ¹¹⁵In, 107 for ⁷¹Ga and 122 for ⁶⁷Zn, in mb (Pyykkö, Mol. Phys. 116, 1328, 2018), the last good to 8%. The cores are frozen, so their polarisation is left out. The atoms described are any H, any hydroxyl's O, the nearest metal to any H on metal and, where electrons are trapped, the nearby metal or pair of metals whose spheres gain most s electrons in r²SCAN. Beside an H, those must also match the metals that hold the electrons in our DFT code. If that leaves no O or no metal, the most changed one is added, which is that within 4 Å whose 1s level the defect moves most, up or down. In, Ga and Zn count as bonded to O within 2.65, 2.35 and 2.5 Å, and to H within 2.45, 2.2 and 2.25, and H to O within 1.3.", "film's_making": "The film is modelled by 6 cubic, periodic and stoichiometric cells of 156 atoms, with no surface and no hydrogen of their own. A learned potential cooled each from a melt, at 10 K/ps from 1,900 to 700 K, at no pressure. 2 more of this film's cells were dropped for beginning to crystallise. r²SCAN relaxed the cells to zero pressure, though a cube keeps a shear stress of about 1 GPa, and aged them: it put a vacancy (neutral, and +2) or a proton at each O, or a hydride beside each metal atom, relaxed, undid that and relaxed again, and kept any form that was over 0.04 eV lower with no O–O or metal–metal bond. A wider search can still find lower ones. A sputtered or ALD film isn't made so, and its structure may differ.", "known_errors": "Against PySCF's r²SCAN with all electrons in 11 small molecules, the gradients at In, Ga and Zn were on average 10 to 12% too small with the usual potentials, and 2 to 4% with semicore ones, which free the next s and p shells. With either they were about 4% too small at O, and 3% too large at H. In four cells of amorphous InGaZnO₄, semicore potentials raised In's by 10%, Ga's by 9% and Zn's by 4%. No value here is corrected for that. In five defects' cells with the usual potentials, a cutoff of 600 eV or four k-points moved an element's in r²SCAN by under 1% on average. No larger cell was tried, and no second code has repeated a film.", "lab_check": "Against seven measured couplings of Zn, Ga and O in crystalline oxides and hydroxides, r²SCAN's median miss was 20%, which misses our bar of 15%, LAK's 20% and HSE06's 18%. r²SCAN's were 20 to 26% too small at three Ga, 43% at the one Zn, and up to 17% too large at three O. With semicore potentials, which we tried afterwards, its median miss was 18%. We found none at In or H, or in a film.", "series": "Quadrupole couplings: added H atoms in amorphous In–Ga–Zn oxide (In:Ga:Zn = 1:1:4)", "cell": {"name": "cell 6, site 108", "atoms_with_no_defect": "In12 Ga12 Zn48 O84", "side_Å": 12.51, "film's_density_g/cm³": 5.7}, "charge": "−1", "hydrogen_is": "a hydroxyl", "atoms_within_4_Å_of_the_defect_or_described_below,_by_their_numbers_in_this_cell,_xyz_in_Å": "H 156: 0.00 0.00 0.00; O 101: 0.18 0.96 0.18; O 152: -0.02 -1.90 0.11; Ga 23: 0.33 2.13 -1.34; Zn 64: 1.72 0.90 1.72; Zn 29: -1.06 1.72 1.70; O 108: -1.79 -0.26 2.11; O 85: -1.86 -0.75 -1.94; Zn 28: -0.62 -2.22 -1.68; Ga 16: 1.38 -2.23 1.25; O 153: 2.53 -0.79 1.25; Zn 45: -1.40 -2.16 1.51; O 81: 0.68 1.29 -2.92; In 9: -3.17 -0.78 -0.26; O 76: 0.35 1.24 3.08; Zn 46: 1.75 -0.37 -2.89; O 112: 0.30 -2.10 2.77; O 95: 1.81 3.13 -0.84; O 140: -1.09 3.26 -1.41; O 145: 0.55 -2.00 -3.17; O 89: 3.34 0.14 -1.79; O 75: -0.24 3.64 1.41", "about_this_form": ["In r²SCAN this form's highest filled level lies over the conduction edge or within 0.3 eV of it, so in a larger cell the band may take its electrons.", "Its H is bonded as at charge +1, and metals nearby trap the two further electrons. Except in Ga-rich films with no In, such forms nearly always lie over their site's form at +1 in HSE06, even with the Fermi level at the conduction edge."], "nuclei": [{"nucleus": "²H of atom 156", "is": "a hydroxyl's H", "neighbours_(and_how_many_O_each_metal_has)": "nearest O at 0.987 and 1.90 Å; its O has Ga at 1.92 Å (4 O), Zn at 2.11 Å (5 O), Zn at 2.19 Å (4 O)", "C_Q_MHz": {"r²SCAN": 0.229, "LAK": 0.228, "HSE06": 0.23}, "η": {"r²SCAN": 0.04, "LAK": 0.04, "HSE06": 0.04}}, {"nucleus": "¹⁷O of atom 101", "is": "a hydroxyl's O", "neighbours_(and_how_many_O_each_metal_has)": "Ga at 1.92 Å (4 O), Zn at 2.11 Å (5 O), Zn at 2.19 Å (4 O); H at 0.987 Å", "from_the_defect_Å": 0.99, "in_the_perfect_film": "Ga at 1.90 Å (4 O), Zn at 2.03 Å (4 O), Zn at 2.14 Å (4 O), In at 2.17 Å (4 O)", "moved_from_there_Å": 0.35, "in_the_perfect_film_in_r²SCAN": {"C_Q_MHz": 3.64, "η": 0.3}, "C_Q_MHz": {"r²SCAN": -5.1, "LAK": -5.28, "HSE06": -5.18}, "η": {"r²SCAN": 0.74, "LAK": 0.66, "HSE06": 0.76}}, {"nucleus": "¹¹⁵In of atom 9", "is": "a metal with a share of the trapped electrons", "neighbours": "O at 2.08 and 2.13 Å; nearest metal Zn at 2.86 Å", "from_the_defect_Å": 3.28, "in_the_perfect_film": "O at 2.01, 2.05, 2.07 and 2.17 Å; nearest metal Zn at 2.96 Å", "moved_from_there_Å": 1.43, "s_electrons_gained_in_r²SCAN": 0.28, "in_the_perfect_film_in_r²SCAN": {"C_Q_MHz": 280, "η": 0.42}, "C_Q_MHz": {"r²SCAN": 500, "LAK": 498, "HSE06": 525}, "η": {"r²SCAN": 0.5, "LAK": 0.55, "HSE06": 0.54}}], "other_atoms_within_4_Å": {"columns": "the atom (and its neighbours), its distance from the defect in Å, C_Q in MHz in the perfect film in r²SCAN, the same here in r²SCAN, LAK and HSE06, and η here in r²SCAN", "rows": ["O 152 (GaZn2) 1.90 4.39 3.15 2.90 3.30 0.85", "Ga 23 (4 O) 2.54 11.2 15.2 15.4 16.0 0.51", "Zn 64 (4 O) 2.60 21.6 26.4 27.2 27.2 0.30", "Zn 29 (5 O, was 4 O) 2.64 -18.6 19.2 19.8 19.7 0.95", "O 108 (InZn3, was InZn2) 2.78 -2.83 -1.90 -1.79 -1.86 0.81", "O 85 (InGaZn) 2.79 5.06 3.46 3.20 3.64 0.91", "Zn 28 (4 O) 2.85 -17.3 -10.1 -10.4 -10.5 0.76", "Ga 16 (4 O) 2.90 14.6 8.5 8.6 9.0 0.07", "O 153 (InGaZn) 2.93 5.44 5.41 5.06 5.62 0.35", "Zn 45 (4 O) 2.98 20.8 15.3 15.4 15.3 0.71", "O 81 (GaZn2) 3.26 4.74 4.93 4.57 5.14 0.18", "O 76 (In2Zn2) 3.34 -2.42 2.06 1.93 2.19 0.90", "Zn 46 (4 O) 3.40 14.9 -13.5 -13.7 -14.0 0.84", "O 112 (InGa2Zn) 3.49 2.49 2.66 2.43 2.87 0.53", "O 95 (InGaZn) 3.71 4.02 4.02 3.79 4.18 0.27", "O 140 (GaZn2) 3.72 3.54 4.24 3.90 4.38 0.44", "O 145 (GaZn2, was GaZn3) 3.79 3.35 -3.60 -3.46 -3.72 0.88", "O 89 (In2Zn2) 3.79 -2.45 -2.21 -2.12 -2.34 0.19", "O 75 (Zn4) 3.91 -2.51 -2.61 -2.52 -2.70 0.43"]}, "run_times": ["r²SCAN ground state, with core levels and field gradients, in VASP, 2 runs (156 to 157 atoms): 728 to 874 s each on 16 vCPUs (Intel Xeon).", "LAK ground state, with core levels and field gradients, in VASP (157 atoms): 609 s on 16 vCPUs (AMD EPYC).", "HSE06 ground state, with core levels and field gradients, in VASP (157 atoms): 3,537 s on 16 vCPUs (AMD EPYC)."]}